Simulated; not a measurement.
{"formula": "MnAmTeO6", "space_group": "C2/c", "property": "refractive index and optical absorption", "method": {"name": "r²SCAN+U by independent particles, moved to HSE06's gap, without excitons, local fields, phonons or spin–orbit coupling", "program": "dft", "known_error": "In our test on PbTe, whose gap spin–orbit coupling nearly closes, this method falsely made it a solar cell of 28% efficiency."}, "notes": ["Spin–orbit coupling, which is left out, splits a partly filled f shell, and may change the gap and this spectrum markedly.", "HSE06 can hold up moments and open a false gap in a compound that is really a metal, as many with one d electron or a mixed valence are.", "The onsets share the error of HSE06's gap. We have no test on such magnets, and in our tests on four magnetic dioxides of actinides HSE06 missed the measured gap by 0.3 eV on average.", "The remaining notes are on the crystal's structure and ground state.", "Nearly all the compounds of Am from which the hull is built are copies of like elements' compounds, so a missing competing phase is likelier than usual.", "A partly filled 5f shell has several states in r²SCAN, and a calculation can end in one that is up to 0.1 eV per atom above the lowest, with another gap and another ranking of the magnetic orders. In our tests against measurement, r²SCAN bound trivalent americium too weakly, by about 0.8 eV for each Am atom, and tetravalent by 0.4. So it can make americium divalent where it really isn't.", "The ground state's moments on americium are the spins alone, without the orbital moments that spin–orbit coupling brings. In trivalent americium, the usual kind, the orbital moment cancels the spin, so americium may really have no moment.", "r²SCAN puts the filled 5f levels of americium too high and the empty ones too low, so the real gap may be much wider than r²SCAN's, as it was by 1.5 to 2 eV in our tests of three dioxides.", "The ground state's two gaps alone don't show whether spin–orbit coupling has inverted the bands.", "With spin–orbit coupling a gap in r²SCAN+U is usually too narrow, unless the bands are inverted, so it needn't be nearer the real one than the gap without.", "r²SCAN+U can choose the wrong magnetic order, or give one to a crystal that really has none.", "With a U, an order of the d orbitals can distort a crystal far more than it really does."], "caution": "Some of these results are doubtful; see the notes after them.", "structure": {"cell": {"a": 5.333, "b": 8.778, "c": 10.124, "beta": 91.07}, "sites": [["Mn", "4e", 0, 0.3341, 0.25], ["Am", "4a", 0, 0, 0], ["Te", "4e", 0, 0.6701, 0.25], ["O", "8f", 0.1291, 0.4978, 0.856], ["O", "8f", 0.1579, 0.1849, 0.8643], ["O", "8f", 0.1926, 0.1811, 0.35]], "relaxed_in": "r²SCAN+U (U = 1.7 eV on Mn)", "starting_structure": "a guess, made by putting other elements into another crystal's structure, with its cell estimated from like compounds, by learned potentials and a fit to DFT's volumes"}, "values": {"refractive_index_at_long_wavelengths": 2.13, "electronic_permittivity": 4.53, "refractive_index_at_589_nm": 2.34, "refractive_index_at_589_nm_by_polarisation": {"at 23° from a": 2.22, "at 24° from c": 2.37, "along b": 2.42}, "birefringence_at_long_wavelengths": 0.141, "birefringence_at_589_nm": 0.194, "abbe_number": null, "onset_of_direct_absorption_at_1_per_μm_eV": 2.52, "onset_above_band_gap_eV": 0.02, "onset_of_direct_absorption_at_10_per_μm_eV": 2.61, "direct_absorption_at_589_nm_per_μm": 0, "efficiency_of_an_ideal_solar_cell_0.5_μm_thick_by_direct_absorption_percent": 12.0}, "ground_state": {"method": "r²SCAN+U", "program": "dft", "energy_above_hull_meV_per_atom": 0, "magnetic_order": "ferromagnetic"}, "notes_on_the_results": {"notes": ["Spin–orbit coupling takes much of r²SCAN+U's gap, so this spectrum, which lacks it, may be far from the real one.", "Every transition is moved up by 1.94 eV, which makes the least direct gap 2.52 eV, as in HSE06. That is also its band gap, to within 0.02 eV.", "The transition across r²SCAN+U's least direct gap, at Γ, is forbidden or nearly so: its Kane energy 2|p|²/m is under 0.01 eV. No transition at that point up to 3.0 eV higher has a mean Kane energy of 1 eV. But absorption is strong just above that gap, so the transition across the least direct gap doesn't describe the edge.", "The polarisations' onsets lie close together: their spread, from where one reaches 1 per μm to where all do, is 0.04 eV.", "Up to 10 eV, the mean ε₂, smoothed by 0.1 eV, has peaks of 4.2 at 2.8 eV, 1.5 at 5.6 eV, 3.8 at 7.4 eV and 3.6 at 8.3 eV.", "The mean index rises by 0.6343 from 656 to 486 nm, for an Abbe number of 2.1, which doesn't count, since the crystal absorbs at or near those wavelengths.", "Sunlight (AM1.5G) offers 6.2 mA/cm² above the band gap of 2.50 eV, of which a film 500 nm thick on a mirror, with no reflection at its front, absorbs 5.9. With only the radiative loss of a perfect absorber with that gap, a film's efficiency would be 12.0%. That is as uncertain as the absorption near the edge.", "The shift exceeds the gap that it corrects, so the strength of the absorption near the edge is uncertain. Where that absorption is strong, the index is uncertain too, even at long wavelengths. In a magnet one shift for all transitions is crude, and those within an ion's own shell, which colour many such crystals, are missing. With Am, spin–orbit coupling could lower the edge by anything from almost nothing to about 1.2 eV, and no value from this spectrum is corrected for that. If p, d or f levels of Am and Te form a band edge, spin–orbit coupling mixes them, which can brighten a weak or forbidden transition, though not one that parity forbids. r²SCAN+U misplaces the f levels of Am, so the transitions from or to them are unreliable.", "The remaining notes are on the crystal's structure and ground state.", "The crystal's relaxation began in space group P-31c with 18 atoms in the primitive cell, and didn't keep that symmetry."]}, "run_times": {"this_property": ["HSE06 single point with band energies, 2 runs (18 atoms, 30 k-points, bands at 9 k-points, spin-polarised): 8.6 to 11 min each on 16 vCPUs (Intel Xeon).", "PBEsol+U single point, with its SCF unconverged (18 atoms, 12 k-points, spin-polarised): 61 s on 4 vCPUs (Intel Xeon).", "PBEsol+U single point, 2 runs (18 atoms, 12 k-points, spin-polarised): 17 s to 2.2 min each on 4 vCPUs (Intel Xeon).", "PBEsol+U search for the lowest filling of the orbitals (18 atoms, 12 k-points, spin-polarised, light settings): 4.6 min on 4 vCPUs (Intel Xeon).", "r²SCAN+U single point with independent-particle optics, 2 runs (18 atoms, 180 k-points, spin-polarised): 71 s (1 k-point for the optics, 58 empty bands) and 28 min (87 empty bands, k·p interpolation between the k-points) on 16 vCPUs (Intel Xeon).", "Together these used 14 vCPU-hours."]}}